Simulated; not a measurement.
{"formula": "C8H8F4I2N2", "space_group": "P2_1/c", "property": "electric field gradients and quadrupole couplings", "method": {"name": "r²SCAN+rVV10", "program": "dft", "known_error": "In our tests on 74 crystals, 83 quadrupole couplings of various elements lay typically 10% from the measured ones, and within 25% four times in five, though small ones can be far off."}, "notes": ["The gradients are for atoms at rest. Vzz is the tensor's principal value of largest size. A coupling is the size of eQVzz/h, for the isotope's tabulated quadrupole moment Q (Stone, IAEA, INDC(NDS)-0833, 2021). A site's number counts its element's sites in the structure's order.", "Spin–orbit coupling is left out, which can move the gradients at and beside I. In our tests it moved some heavy elements' by next to nothing, and Bi's in Bi₂Se₃ by over half.", "Our tests had no ²H, and no ¹⁴N in a molecule. Where water or a CH₃, NH₃ or NH₄ group turns, a measured coupling is an average, and can be far smaller.", "The remaining notes are on the crystal's structure and ground state.", "In a crystal of molecules, the gap in r²SCAN+rVV10 was typically 35 to 45% narrower than by G₀W₀ in our tests.", "With spin–orbit coupling a gap in r²SCAN+rVV10 is usually too narrow, so it needn't be nearer the real one than the gap without."], "caution": "Some of these results are doubtful; see the notes after them.", "values": {"sites": {"C1": {"Vzz_1e21_V_per_m2": 1.98, "asymmetry": 0.27}, "C2": {"Vzz_1e21_V_per_m2": 1.26, "asymmetry": 0.65}, "C3": {"Vzz_1e21_V_per_m2": -4.02, "asymmetry": 0.02}, "C4": {"Vzz_1e21_V_per_m2": 3.1, "asymmetry": 0.94}, "H1": {"Vzz_1e21_V_per_m2": 2.69, "asymmetry": 0.04, "isotope": "2H", "quadrupole_coupling_size_MHz": 0.186, "highest_NQR_line_MHz": 0.141}, "H2": {"Vzz_1e21_V_per_m2": 2.71, "asymmetry": 0.04, "isotope": "2H", "quadrupole_coupling_size_MHz": 0.187, "highest_NQR_line_MHz": 0.142}, "H3": {"Vzz_1e21_V_per_m2": 2.65, "asymmetry": 0.04, "isotope": "2H", "quadrupole_coupling_size_MHz": 0.183, "highest_NQR_line_MHz": 0.14}, "H4": {"Vzz_1e21_V_per_m2": 2.7, "asymmetry": 0.04, "isotope": "2H", "quadrupole_coupling_size_MHz": 0.187, "highest_NQR_line_MHz": 0.142}, "N": {"Vzz_1e21_V_per_m2": -7.25, "asymmetry": 0.06, "isotope": "14N", "quadrupole_coupling_size_MHz": 3.58, "highest_NQR_line_MHz": 2.74}, "I": {"Vzz_1e21_V_per_m2": 124, "asymmetry": 0.04, "Vzz_axis": "towards a neighbouring C", "isotope": "127I", "quadrupole_coupling_size_MHz": 2067, "highest_NQR_line_MHz": 620}, "F1": {"Vzz_1e21_V_per_m2": 27.8, "asymmetry": 0.03}, "F2": {"Vzz_1e21_V_per_m2": 27.9, "asymmetry": 0.05}}}, "structure": {"cell": {"a": 7.614, "b": 6.253, "c": 14.491, "beta": 118.24}, "sites": [["C", "4e", 0.0032, 0.1145, 0.1245], ["C", "4e", 0.0588, 0.0295, 0.9715], ["C", "4e", 0.1054, 0.572, 0.318], ["C", "4e", 0.4627, 0.0833, 0.4556], ["H", "4e", -0.0196, 0.2169, 0.6015], ["H", "4e", 0.0321, 0.1967, 0.9467], ["H", "4e", 0.1624, 0.096, 0.179], ["H", "4e", 0.2186, 0.0124, 0.0241], ["N", "4e", 0.1923, 0.538, 0.2725], ["I", "4e", 0.3911, 0.5508, 0.1408], ["F", "4e", 0.2644, 0.0589, 0.3953], ["F", "4e", 0.4959, 0.2198, 0.9976]], "relaxed_in": "r²SCAN+rVV10", "starting_structure": "a measured one from the Crystallography Open Database"}, "ground_state": {"method": "r²SCAN+rVV10", "program": "dft", "energy_above_hull_meV_per_atom": 365, "magnetic_order": "none"}, "notes_on_the_results": {"notes": ["Among the atoms of I, Vzz lies along 2 different directions.", "By Löwdin's projections, I's p orbital along the axis of Vzz holds 1.03 electrons, and the two across it 1.94 each on average. These counts move charge from anions to cations, so they compare only between sites with like neighbours, and to about 0.03 electron. In our tests such counts followed large changes of a gradient, but not always those of about 10%.", "Where the asymmetry is near 1, Vzz's sign and axis say little."]}, "run_times": {"this_property": ["r²SCAN+rVV10 single point with electric field gradients (48 atoms, 80 k-points): 36 s on 16 vCPUs (Intel Xeon).", "r²SCAN+rVV10 single point (48 atoms, 80 k-points): 48 s on 16 vCPUs (Intel Xeon).", "Together these used 22 vCPU-minutes."]}}